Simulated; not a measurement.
{"formula": "Ba2FeN2", "space_group": "C2/m", "property": "relaxed structure and formation energy", "method": {"name": "r²SCAN", "program": "dft", "known_error": "On compounds other than oxides and halides in our tests, it missed measured formation enthalpies by 0.06 eV per atom and volumes by 1.6% on average. Its competing phases and elements may have used any of our builds. Put on one zero, their energies agreed within 0.13 meV per atom in nine of ten, but about one magnetic run in fifty ended in another state."}, "notes": ["A learned potential took the relaxation's first steps, and DFT finished it. No distortion of lower symmetry was looked for, except any that an order of spins or orbitals brings, so the crystal may be unstable against one.", "The hull is built from a list of measured and predicted phases of these elements, in the same method. Most of those were relaxed by a learned potential and then loosely by DFT, which in a few left the potential's cell as it was.", "In our tests the cohesive energies of 22 transition metals missed by 0.4 eV per atom on average, and a compound carries its elements' errors in proportion.", "A label such as Ba1 counts that element's sites, in the structure's order.", "The formation energy is relative to bcc Ba, ferromagnetic bcc Fe and N₂ molecules.", "r²SCAN can choose the wrong magnetic order, or give one to a crystal that really has none.", "r²SCAN puts the magnetic metals Cr, Fe and Co too low in energy beside many of their compounds, so this crystal's energy above the hull may be too high."], "caution": "Some of these results are doubtful; see the notes after them.", "structure": {"cell": {"a": 11.953, "b": 5.692, "c": 7.747, "beta": 126.61}, "sites": [["Ba", "4i", 0.0596, 0, 0.2939], ["Ba", "4i", 0.3147, 0, 0.9107], ["Fe", "4i", 0.3755, 0, 0.3698], ["N", "4i", 0.1929, 0, 0.1187], ["N", "4i", 0.4824, 0, 0.6699]], "relaxed_in": "r²SCAN", "before_relaxation": {"source": "a calculated one from the Alexandria database", "space_group": "C2/m", "cell": {"a": 12.011, "b": 5.7, "c": 7.66, "beta": 126.05}, "sites": [["Ba", "4i", 0.059, 0, 0.3012], ["Ba", "4i", 0.3138, 0, 0.9023], ["Fe", "4i", 0.3779, 0, 0.3681], ["N", "4i", 0.201, 0, 0.1332], ["N", "4i", 0.4832, 0, 0.668]]}}, "values": {"formation_energy_eV_per_atom": -0.649, "energy_above_hull_meV_per_atom": 43, "cohesive_energy_eV_per_atom": 4.31, "band_gap_eV": 0.19, "gap_is_direct": false, "least_direct_gap_eV": 0.39, "density_g_per_cm3": 5.63, "volume_Å3_per_atom": 21.15, "magnetic_order": "antiferromagnetic", "kind_of_order_is_decided_in_this_method": true, "net_moment_μB_per_formula_unit": 0.0, "dimensions_of_bonding": 3, "is_polar": false, "nearest_neighbours_Å": {"Fe–N": 1.87, "Ba–N": 2.64}, "neighbours": {"Ba1": "4 N (1 at 2.64, 1 at 2.80 and 2 at 2.93 Å) [BaN₄, with angles of 89, 104 and 152°]", "Ba2": "5 N (4 at 2.65 to 2.85 and 1 at 3.46 Å) and 1 Fe at 3.18 Å", "Fe": "3 N (2 at 1.87 and 1 at 1.90 Å) and 1 Fe at 2.40 Å [FeN₃, flat, with angles of 101, 116 and 143°]", "N1": "1 Fe at 1.87 Å and 5 Ba at 2.64 to 2.85 Å", "N2": "2 Fe at 1.87 and 1.90 Å (79° apart) and 4 Ba (1 at 2.65, 2 at 2.93 and 1 at 3.46 Å)"}, "shortest_distances_of_other_pairs_Å": {"Ba–Ba": 3.75}, "lowest_mixture_of_other_formulas": [{"formula": "Ba3FeN3", "space_group": "P6_3/m", "share_of_atoms": 0.933, "formation_energy_eV_per_atom": -0.741, "structure_is_from": "the Materials Project"}, {"formula": "Fe", "share_of_atoms": 0.067}], "energy_above_that_mixture_meV_per_atom": 43}, "notes_on_the_results": {"notes": ["Through its 4 N, Ba1 shares edges with 5 Ba, and corners with 4 Ba (Ba–N–Ba 85 to 176°) and 6 Fe. Through its 5 N, Ba2 shares edges with 7 Ba and 1 Fe, and corners with 4 Ba (Ba–N–Ba 85 to 176°) and 5 Fe. Through its 3 N, Fe shares edges with 1 Ba and 1 Fe, and corners with 11 Ba.", "Learned potentials relaxed some other structures of this formula and put them higher, and DFT didn't calculate them. The nearest is in space group I4/mmm, and is estimated to lie about 105 meV per atom higher.", "The relaxed crystal is itself among the listed phases, one built by analogy with a form of Ca₂FeN₂.", "The band gap is indirect, from a point near k = (0.76, 0, −0.31) to the zone-boundary point k = (0, 0, 0.5). The least direct gap lies at the zone-boundary point k = (0, 0, 0.5). Here k is in the reciprocal axes of the conventional cell.", "Calculated moments can open a gap as narrow as this crystal's in one that is really a metal, as r²SCAN's do in TaSe₂, though a real gap may also be wider."]}, "run_times": {"relaxation_and_ground_state": ["The learned potential PET-OMat, first guess at the structure, which DFT may not use (10 atoms): 14 s on 4 vCPUs (AMD EPYC).", "r²SCAN single point, 2 runs (10 atoms): 12 s (240 k-points, light settings) and 14 s (45 k-points, spin-polarised) on 4 vCPUs (AMD EPYC).", "r²SCAN single point, 38 runs (spin-polarised): from 9 s (10 atoms, 200 k-points, light settings) to 49 s (20 atoms, 288 k-points) on 16 vCPUs, summing to 10 min.", "r²SCAN relaxation, 6 runs (spin-polarised): from 30 s (10 atoms, 192 k-points, 7 steps) to 50 s (20 atoms, 112 k-points, 7 steps) on 16 vCPUs (AMD EPYC), summing to 3.8 min.", "r²SCAN single point with band energies, 3 runs (10 atoms, 576 k-points, spin-polarised): from 31 s (bands at 22 k-points) to 45 s (bands at 186 k-points) on 16 vCPUs (AMD EPYC), summing to 1.8 min.", "Together these used 4.2 vCPU-hours."]}}